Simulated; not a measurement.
{"formula": "LiSrB3S6", "space_group": "Cc", "property": "band gap", "method": {"name": "HSE06, without phonons or spin–orbit coupling, but for the values that name the coupling", "program": "dft", "known_error": "In our tests on 150 semiconductors to which it gave 1 to 4 eV, HSE06 missed the measured gap by 0.3 eV on average, and was up to about 1 eV too narrow in ionic ones."}, "notes": ["HSE06's band edges were sought on its k-mesh, at points where the ground state's bands lie at or near their edges, and where its own levels pointed to a narrower gap. So a place that symmetry doesn't fix is usually taken from those bands, and is only rough.", "Coordinates of k are in the reciprocal axes of the conventional cell."], "values": {"band_gap_eV": 3.92, "gap_type": "indirect", "valence_top_at": "near k = (0, 0.59, 0)", "conduction_bottom_at": "near k = (0.5, 0.3, −0.22)", "least_direct_gap_eV": 4.01, "least_direct_gap_at": "near k = (0.34, 0.41, −0.27)", "band_gap_with_spin_orbit_eV": 3.92}, "structure": {"cell": {"a": 15.004, "b": 8.747, "c": 7.938, "beta": 116.83}, "sites": [["Li", "4a", 0, 0.1065, 0], ["Sr", "4a", 0.1612, 0.3802, 0.4601], ["B", "4a", 0.2007, 0.0387, 0.8903], ["B", "4a", 0.3268, 0.3201, 0.9063], ["B", "4a", 0.4226, 0.0068, 0.9948], ["S", "4a", 0.0296, 0.392, 0.0381], ["S", "4a", 0.0872, 0.0488, 0.3564], ["S", "4a", 0.2043, 0.246, 0.8622], ["S", "4a", 0.3058, 0.0892, 0.4465], ["S", "4a", 0.3235, 0.4839, 0.343], ["S", "4a", 0.4422, 0.212, -0.0025]], "relaxed_in": "r²SCAN", "starting_structure": "a measured one from the Crystallography Open Database"}, "ground_state": {"method": "r²SCAN", "program": "dft", "energy_above_hull_meV_per_atom": 0, "band_gap_eV": 3.23, "magnetic_order": "none"}, "notes_on_the_results": {"notes": ["Spin–orbit coupling doesn't change the gap in r²SCAN on this structure, and so is taken not to change HSE06's."]}, "run_times": {"this_property": ["HSE06 single point with band energies (22 atoms, 16 k-points, bands at 6 k-points): 46 s on 16 vCPUs (AMD EPYC).", "r²SCAN+SOC single point with band energies (22 atoms, 24 k-points, with a search for the band edges over many further k-points): 98 s on 16 vCPUs (AMD EPYC).", "Together these used 38 vCPU-minutes.", "Of these, the runs added for a study of the band edges with spin–orbit coupling (methods run: r²SCAN+SOC) used 26 vCPU-minutes.", "A calculation may also rest on runs that weren't added for it."]}}